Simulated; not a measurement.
{"formula": "FrMnP4O12", "space_group": "P2_1", "property": "magnetic ground state among collinear orders", "method": {"name": "r²SCAN+U (U = 1.7 eV on Mn)", "program": "dft", "known_error": "On oxides and halides with a U in our tests, it told rightly whether a magnet has a net moment or is an antiferromagnet in 158 of 184, missed measured ordered moments by 0.3 μB on average, and gave an order to 10 of 11 that really have none."}, "notes": ["The moments are spins alone, and a site's is that within a sphere whose radius is about 0.4 of its atom's shortest bond.", "The values with spin–orbit coupling rest on a further run, with no atom moved and the spins started along c. All the others leave it out.", "Nearly all the compounds of Fr from which the hull is built are copies of like elements' compounds, so a missing competing phase is likelier than usual.", "In our tests on oxides, the gap in r²SCAN with a U missed measured ones by 0.5 eV on average, and was about as often too wide as too narrow."], "caution": "Some of these results are doubtful; see the notes after them.", "values": {"magnetic_order": "ferromagnetic", "kind_of_order_is_decided_in_this_method": false, "net_moment_μB_per_formula_unit": 4.0, "magnetisation_T": 0.18, "site_moments_μB": {"Mn": 3.36}, "with_spin_orbit": {"sizes_of_spin_moments_μB": {"Mn": 3.36}, "net_spin_moment_μB_per_formula_unit": 4.0}, "without_it_on_the_same_k_points": {"sizes_of_spin_moments_μB": {"Mn": 3.36}, "net_spin_moment_μB_per_formula_unit": 4.0}, "list_of_orders": [{"order": "spins opposed in all of the Mn–Mn pairs at 5.25 Å, none at 6.83 Å and all at 7.56 Å", "energy_meV_per_magnetic_atom": -0.6}, {"order": "spins opposed in all of the Mn–Mn pairs at 5.25 Å, half at 6.83 Å and all at 7.56 Å", "energy_meV_per_magnetic_atom": -0.5}, {"order": "spins opposed in all of the Mn–Mn pairs at 5.25 Å, all at 6.83 Å and all at 7.56 Å", "energy_meV_per_magnetic_atom": -0.4}, {"order": "spins opposed in all of the Mn–Mn pairs at 5.25 Å, none at 6.83 Å and none at 7.56 Å", "energy_meV_per_magnetic_atom": -0.4}, {"order": "parallel spins", "energy_meV_per_magnetic_atom": 0}]}, "structure": {"cell": {"a": 5.246, "b": 13.649, "c": 7.558, "beta": 102.69}, "sites": [["Fr", "2a", 0.1222, 0.003, 0.3334], ["Mn", "2a", 0.0003, 0.2655, 0.0113], ["P", "2a", 0.2901, 0.681, 0.3602], ["P", "2a", 0.362, 0.3193, 0.3995], ["P", "2a", 0.4969, 0.9051, 0.9244], ["P", "2a", 0.4964, 0.1259, 0.9404], ["O", "2a", 0.1299, 0.2759, 0.2682], ["O", "2a", 0.1397, 0.7624, 0.2452], ["O", "2a", 0.1571, 0.592, 0.3982], ["O", "2a", 0.2391, 0.8961, 0.9715], ["O", "2a", 0.2437, 0.1336, -0.0046], ["O", "2a", 0.2758, 0.6814, 0.9459], ["O", "2a", 0.281, 0.3453, 0.9678], ["O", "2a", 0.3244, 0.3738, 0.5582], ["O", "2a", 0.4014, 0.5153, 0.0495], ["O", "2a", 0.4408, 0.7284, 0.5463], ["O", "2a", 0.4658, 0.1541, 0.733], ["O", "2a", 0.4729, 0.8855, 0.7138]], "relaxed_in": "r²SCAN+U (U = 1.7 eV on Mn)", "starting_structure": "a guess, made by putting other elements into another crystal's structure, with its cell estimated from like compounds, by learned potentials and a fit to DFT's volumes"}, "ground_state": {"method": "r²SCAN+U", "program": "dft", "energy_above_hull_meV_per_atom": 0}, "notes_on_the_results": {"notes": ["By their coarse meshes of k-points, the list's energies can be several meV off.", "The lowest orders that were compared lie within 1 meV per magnetic atom of each other, so in this method the crystal would order only below about 10 K, if at all, unless other pairs of spins couple more strongly.", "The magnetic order is undecided, since the lowest states are too close to rank with confidence. One of them has opposed spins and no net moment, and the values are for another.", "No state is clearly lower than this one, of those found from 12 collinear starts. The list's distances and energies, per Mn, are from rougher runs with fewer k-points, on the structure relaxed from parallel spins. With the full k-points, and relaxed only where that promised a gain, the best other state lies 0.6 meV per Mn lower. That is so slight that parallel spins are shown by convention. In the rougher runs, an opposed order at +0.1 meV per Mn has a gap in r²SCAN+U that is 0.10 eV wider than parallel spins'. The list leaves out further states, from −0.3 up.", "The electrons with a U may settle in several states, and this is the lowest that a search found in this cell."]}}